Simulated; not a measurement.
{"formula": "C10H10AuN2O2S8", "space_group": "P2_1/c", "property": "relaxed structure and formation energy", "method": {"name": "r²SCAN+rVV10", "program": "dft", "known_error": "On molecular and organic crystals with hydrogen in our tests, none with a Hubbard U, it put 14 formation energies 0.1 eV per atom below their measured enthalpies, and made volumes 5% too small, on average. Its competing phases and elements may have used any of our builds. Put on one zero, their energies agreed within 0.13 meV per atom in nine of ten, but about one magnetic run in fifty ended in another state."}, "notes": ["The values with spin–orbit coupling rest on a further run, with no atom moved. All the others leave it out.", "The hull is built from a list of measured and predicted phases of these elements, in the same method. Most of those were relaxed by a learned potential and then loosely by DFT, which in a few left the potential's cell as it was.", "In our tests the cohesive energies of 22 transition metals missed by 0.4 eV per atom on average, and a compound carries its elements' errors in proportion.", "The states at the Fermi level are averaged over about 0.1 eV.", "The formation energy leaves out zero-point energy, which matters with so much hydrogen.", "The cohesive energy is relative to free atoms, and not to free molecules.", "An organic compound can lie far above the hull and still keep, since its bonds change only over high barriers.", "The groups are judged by their atoms' distances, and leave out bonds to metals.", "A label such as H1 counts that element's sites, in the structure's order.", "The formation energy is relative to N₂ molecules, H₂ molecules, fcc Au, graphite, O₂ molecules and orthorhombic S₈.", "Our list of phases has no other structure of this formula, so none was compared."], "values": {"formation_energy_eV_per_atom": -0.088, "energy_above_hull_meV_per_atom": 221, "cohesive_energy_eV_per_atom": 4.46, "band_gap_eV": 0.0, "states_at_fermi_level_per_eV_per_atom": 0.13, "unenhanced_sommerfeld_coefficient_mJ_per_K2_per_mol_of_atoms": 0.3, "density_g_per_cm3": 2.58, "volume_Å3_per_atom": 12.54, "magnetic_order": "none", "formation_energy_with_spin_orbit_eV_per_atom": -0.09, "band_gap_with_spin_orbit_eV": 0.0, "states_at_fermi_level_with_spin_orbit_per_eV_per_atom": 0.13, "covalent_groups_of_non_metals_per_formula_unit": {"C5H5NOS4": 2}, "dimensions_of_bonding": 0, "is_polar": false, "nearest_neighbours_Å": {"H–O": 0.97, "H–C": 1.09, "N–C": 1.36, "C–C": 1.38, "C–S": 1.65, "Au–S": 2.33}, "neighbours": {"N": "3 C (1 at 1.36, 1 at 1.38 and 1 at 1.47 Å)", "H1, H3, H4 and H5": "1 C at 1.09 Å", "H2": "1 O at 0.97 Å, facing 1 S at 2.34 Å (O–H···S 162°)", "Au": "4 S at 2.33 Å [AuS₄ square]", "C1": "1 C at 1.38 Å and 2 S at 1.71 and 1.73 Å", "C2": "1 N at 1.38 Å, 1 C at 1.38 Å (N–C–C 113°) and 1 S at 1.72 Å", "C3": "1 N at 1.36 Å and 2 S at 1.65 and 1.75 Å", "C4": "2 H at 1.09 Å (109° apart), 1 N at 1.47 Å and 1 C at 1.52 Å (N–C–C 114°)", "C5": "2 H at 1.09 Å (107° apart), 1 O at 1.41 Å and 1 C at 1.52 Å (O–C–C 113°)", "O": "1 H at 0.97 Å and 1 C at 1.41 Å", "S1 and S2": "1 C at 1.71 to 1.72 Å and 1 Au at 2.33 Å (C–S–Au 100°)", "S3": "2 C at 1.73 and 1.75 Å (92° apart)", "S4": "1 C at 1.65 Å"}, "lowest_mixture_of_other_formulas": [{"formula": "(NH4)2S5", "space_group": "P2_1/c", "share_of_atoms": 0.341, "formation_energy_eV_per_atom": -0.3, "structure_is_from": "the Materials Project"}, {"formula": "C", "share_of_atoms": 0.303}, {"formula": "(NH4)2SO4", "space_group": "Pna2_1", "share_of_atoms": 0.114, "formation_energy_eV_per_atom": -0.92, "structure_is_from": "the Materials Project"}, {"formula": "H2O", "space_group": "R-3", "share_of_atoms": 0.091, "formation_energy_eV_per_atom": -1.067, "structure_is_from": "the Materials Project"}, {"formula": "S", "share_of_atoms": 0.091}, {"formula": "AuS", "space_group": "C2/m", "share_of_atoms": 0.061, "formation_energy_eV_per_atom": -0.089, "structure_is_from": "our own calculations"}], "energy_above_that_mixture_meV_per_atom": 221}, "structure": {"cell": {"a": 14.253, "b": 4.019, "c": 14.482, "beta": 93.65}, "sites": [["N", "4e", 0.2716, 0.1567, 0.1682], ["H", "4e", 0.3039, -0.022, 0.5742], ["H", "4e", 0.3649, 0.0697, 0.9537], ["H", "4e", 0.3751, -0.0166, 0.68], ["H", "4e", 0.4557, 0.0117, 0.1314], ["H", "4e", 0.4655, 0.1609, 0.5517], ["Au", "2a", 0, 0, 0], ["C", "4e", 0.126, 0.5804, 0.6825], ["C", "4e", 0.1849, 0.0823, 0.1252], ["C", "4e", 0.285, 0.0484, 0.2574], ["C", "4e", 0.3415, 0.1372, 0.6251], ["C", "4e", 0.4162, 0.1628, 0.0796], ["O", "4e", 0.3779, 0.5554, 0.5105], ["S", "4e", 0.0114, 0.6816, 0.6533], ["S", "4e", 0.1556, 0.1818, 0.0115], ["S", "4e", 0.1831, 0.6498, 0.79], ["S", "4e", 0.382, 0.0851, 0.3255]], "relaxed_in": "r²SCAN+rVV10", "before_relaxation": {"source": "a measured one from the Crystallography Open Database", "space_group": "P2_1/c", "cell": {"a": 14.37, "b": 4.155, "c": 14.279, "beta": 93.29}, "sites": [["N", "4e", 0.2674, 0.1424, 0.1712], ["H", "4e", 0.3061, 0.0112, 0.5826], ["H", "4e", 0.352, 0.035, 0.9709], ["H", "4e", 0.3682, 0.02, 0.6791], ["H", "4e", 0.4502, 0.0335, 0.1308], ["H", "4e", 0.4536, 0.1974, 0.551], ["Au", "2a", 0, 0, 0], ["C", "4e", 0.1238, 0.5981, 0.6829], ["C", "4e", 0.1813, 0.0709, 0.1269], ["C", "4e", 0.2801, 0.0296, 0.2613], ["C", "4e", 0.3376, 0.1561, 0.6295], ["C", "4e", 0.412, 0.1512, 0.0821], ["O", "4e", 0.3769, 0.5647, 0.517], ["S", "4e", 0.0109, 0.7031, 0.6517], ["S", "4e", 0.1523, 0.1867, 0.0129], ["S", "4e", 0.1802, 0.6749, 0.7917], ["S", "4e", 0.3745, 0.0687, 0.3322]]}}, "measured": ["Measured at 150 K: a = 14.370 Å, b = 4.155 Å, c = 14.279 Å and β = 93.29° (Inorganic chemistry, 2014; COD 4340715). The relaxed volume is 2.7% smaller. In the measured cell, the relaxed fractional coordinates put every atom but H within 0.17 Å of its measured place, and every H within 0.35 Å. A measured place of H is often rough, above all where it was found with X-rays, which hardly see H and put it too near the atom that it is bonded to."], "notes_on_the_results": {"notes": ["DFT reaches this structure both by itself and after a learned potential has taken the relaxation's first steps. No distortion of lower symmetry was looked for, except any that an order of spins or orbitals brings, so the crystal may be unstable against one.", "The strongest bonds, judged by their lengths, form separate AuC₁₀O₂N₂H₁₀S₈ groups, and the shortest contact between those is H–O at 2.23 Å. Between atoms other than H it is C–O at 2.93 Å.", "No lower state came from starting with parallel spins.", "Its Fermi level lies about 0.3 eV below a gap of about 0.4 eV, with 2 holes between them for every 66 atoms."]}, "run_times": {"relaxation_and_ground_state": ["The learned potential PET-MAD, first guess at the structure, which DFT may not use (66 atoms): 42 s on 4 vCPUs (AMD EPYC).", "r²SCAN+rVV10 single point, 5 runs (66 atoms): from 13 s (40 k-points, light settings) to 40 s (40 k-points, spin-polarised, light settings) on 16 vCPUs, summing to 2.4 min.", "r²SCAN+rVV10 relaxation, 6 runs (66 atoms): from 22 s (24 k-points, 3 steps) to 3.9 min (56 k-points, spin-polarised, 14 steps) on 16 vCPUs, summing to 8.2 min.", "r²SCAN+rVV10 single point with band energies (66 atoms, 60 k-points, bands at 116 k-points): 2.2 min on 16 vCPUs (Intel Xeon).", "r²SCAN+rVV10 single point with density of states (66 atoms, 24 k-points, 192-point k-mesh for the density of states): 37 s on 16 vCPUs (AMD EPYC).", "r²SCAN+rVV10+SOC single point with density of states (66 atoms, 24 k-points, 192-point k-mesh for the density of states): 3.1 min on 16 vCPUs (Intel Xeon).", "Together these used 4.5 vCPU-hours."]}}